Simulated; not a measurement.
{"formula": "SrMnPu2N4", "space_group": "Cmcm", "property": "electric field gradients and quadrupole couplings", "method": {"name": "r²SCAN", "program": "dft", "known_error": "In our tests on 74 crystals, none a known magnet or with a U, 83 quadrupole couplings lay typically 10% from the measured ones, but small ones can be far off, and in four salts with nearly degenerate d orbitals Fe's Mössbauer splittings were mostly 1.6 to 3 times too large."}, "notes": ["The gradients are for atoms at rest. Vzz is the tensor's principal value of largest size. A coupling is the size of eQVzz/h, for the isotope's tabulated quadrupole moment Q (Stone, IAEA, INDC(NDS)-0833, 2021). A site's number counts its element's sites in the structure's order.", "Spin–orbit coupling is left out, which can move the gradients at and beside Pu. In our tests it moved some heavy elements' by next to nothing, and Bi's in Bi₂Se₃ by over half.", "The gradients are those of the magnetic state, whose order, uneven filling of the orbitals or slight distortion can give a site a gradient or an asymmetry that the structure's symmetry forbids. Where it makes a site's atoms differ, the largest is given. An NQR line leaves out the hyperfine field of that order, which would split it.", "The remaining notes are on the crystal's structure and ground state.", "A partly filled 5f shell has several states in r²SCAN, and a calculation can end in one that is up to 0.1 eV per atom above the lowest, with another gap and another ranking of the magnetic orders.", "r²SCAN puts the filled 5f levels of plutonium too high and the empty ones too low, so the real gap may be much wider than r²SCAN's.", "r²SCAN can choose the wrong magnetic order, or give one to a crystal that really has none."], "caution": "Some of these results are doubtful; see the notes after them.", "values": {"sites": {"Sr": {"Vzz_1e21_V_per_m2": -3.75, "asymmetry": 0.19, "isotope": "87Sr", "quadrupole_coupling_size_MHz": 27.7, "highest_NQR_line_MHz": 4.6}, "Mn": {"Vzz_1e21_V_per_m2": -3.13, "asymmetry": 0.87, "Vzz_axis": "along c", "isotope": "55Mn", "quadrupole_coupling_size_MHz": 25.0, "highest_NQR_line_MHz": 6.75}, "Pu": {"Vzz_1e21_V_per_m2": null}, "N1": {"Vzz_1e21_V_per_m2": 3.2, "asymmetry": 0.1, "isotope": "14N", "quadrupole_coupling_size_MHz": 1.58, "highest_NQR_line_MHz": 1.23}, "N2": {"Vzz_1e21_V_per_m2": -1.4, "asymmetry": 0.76, "isotope": "14N", "quadrupole_coupling_size_MHz": 0.691, "highest_NQR_line_MHz": 0.65}, "N3": {"Vzz_1e21_V_per_m2": 1.49, "asymmetry": 0.45, "isotope": "14N", "quadrupole_coupling_size_MHz": 0.738, "highest_NQR_line_MHz": 0.637}}}, "structure": {"cell": {"a": 3.522, "b": 11.741, "c": 11.738}, "sites": [["Sr", "4c", 0, 0.0962, 0.25], ["Mn", "4c", 0, 0.8294, 0.25], ["Pu", "8f", 0, 0.3688, 0.0499], ["N", "4a", 0, 0, 0], ["N", "4c", 0, 0.4184, 0.25], ["N", "8f", 0, 0.2581, 0.6099]], "relaxed_in": "r²SCAN", "starting_structure": "a calculated one from the Alexandria database"}, "ground_state": {"method": "r²SCAN", "program": "dft", "energy_above_hull_meV_per_atom": 46, "magnetic_order": "antiferromagnetic"}, "notes_on_the_results": {"notes": ["In 10²¹ V/m², Vzz comes out as +22.6 (asymmetry 0.62) at Pu. That isn't given as a value, since the f shell may be partly filled, and this calculation can't be relied on for which of its orbitals are filled.", "By Löwdin's projections, Mn's d orbitals hold 5.39 electrons, and dxy + dx²−y² − (dxz + dyz)/2 − dz² is +0.05, with z along the axis of Vzz. These counts move charge from anions to cations, so they compare only between sites with like neighbours, and to about 0.03 electron. A positive imbalance makes Vzz more positive, but uneven p orbitals, which aren't counted, often outweigh it.", "Where the asymmetry is near 1, Vzz's sign and axis say little.", "The remaining notes are on the crystal's structure and ground state.", "The ground state's moments on plutonium are the spins alone, without the orbital moments that spin–orbit coupling brings. The real moments on plutonium, and their order, may be quite different, or they may vanish.", "In its magnetic order, a distortion shifts atoms by up to 0.03 Å, which is averaged out in the structure that is given.", "The ground state's band edges weren't searched for again with spin–orbit coupling, so its gap with that may be too wide."]}, "run_times": {"this_property": ["r²SCAN single point with electric field gradients (32 atoms, 90 k-points, spin-polarised): 4.2 min on 16 vCPUs (Intel Xeon).", "r²SCAN single point (32 atoms, 90 k-points, spin-polarised): 3.9 min on 16 vCPUs (Intel Xeon).", "Together these used 2.2 vCPU-hours."]}}